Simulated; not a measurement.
{"formula": "IrPt2Zn4", "space_group": "Cmmm", "property": "orbital make-up of the electronic states", "method": {"name": "r²SCAN, with Löwdin's projections of the states", "program": "our DFT code", "known_error": "In our tests on 61 crystals, our DFT code and VASP agreed within 0.05 eV on a centre and 1 point on a share nine times in ten, but another choice of orbitals often changes a share by 10 to 60% of itself, and typically moves a centre by 0.1 eV, or by 0.3 for an early metal's d and 0.7 for a metal's p."}, "notes": ["Our DFT code projects the states on free atoms' orbitals, made orthogonal by Löwdin's method, and our own script averages over energy, so counts and shares are approximate.", "A shell's centre is the mean energy of the middle 80% of its filled states, over all its element's atoms, and its marks are the means around their 10% and 90% points. Its count includes its share of the bonds, so a formally empty shell has one too.", "In our tests against measurement (in arXiv:1505.05245 and arXiv:2007.11150), r²SCAN put the d states of Zn and Cd 1.6 to 3.2 eV too high.", "Energies are from the Fermi level, and states are counted down to −12 eV, or −17 for Zn 3d. A shell may have gaps between its marks, so its centre is a mean and needn't be a level. Weight in a distant band can pull a mark far out, and the centre too.", "Densities of states are of both spins, and are converged to about 5%, except beside narrow peaks and in dips. Those at the Fermi level are averaged over about 0.1 eV, so beside a steep edge they take in its tail.", "These states are calculated without spin–orbit coupling, which would split Ir 5d and Pt 5d."], "caution": "Some of these results are doubtful; see the notes after them.", "structure": {"cell": {"a": 5.81, "b": 8.547, "c": 4.286}, "sites": [["Ir", "2a", 0, 0, 0], ["Pt", "4j", 0, 0.2366, 0.5], ["Zn", "4e", 0.25, 0.25, 0], ["Zn", "4h", 0.2755, 0, 0.5]], "relaxed_in": "r²SCAN", "starting_structure": "a calculated one from the Alexandria database"}, "values": {"filled_shells": {"Ir 5d": {"electrons_per_atom": 8.6, "centre_eV": -2.15, "lower_mark_eV": -5.4, "upper_mark_eV": -0.8}, "Pt 5d": {"electrons_per_atom": 9.3, "centre_eV": -3.67, "lower_mark_eV": -6.4, "upper_mark_eV": -1.6}, "Zn 3d": {"electrons_per_atom": 10.0, "centre_eV": -7.26, "lower_mark_eV": -7.8, "upper_mark_eV": -6.3}}, "states_at_the_fermi_level_per_eV_per_atom": 0.28, "mean_states_per_eV_per_atom_in_ranges_from_the_fermi_level": {"−1.5 to 0 eV": 0.6, "−0.3 to 0 eV": 0.28, "0 to 0.3 eV": 0.29, "0 to 1.5 eV": 0.32}, "shares_at_the_fermi_level_percent": {"Ir 5d": 31, "Pt 5d": 18, "Zn 3d": 2, "the rest": 49}, "states_at_the_fermi_level_per_eV_per_atom_of_its_element": {"Ir 5d": 0.61, "Pt 5d": 0.18, "Zn 3d": 0.011}}, "ground_state": {"method": "r²SCAN", "program": "our DFT code", "energy_above_hull_meV_per_atom": 89, "magnetic_order": "none"}, "notes_on_the_results": {"notes": ["Within 1.5 eV of the Fermi level the density of states, per eV and atom and averaged over about 0.1 eV, is highest (1.33) at the lower end of that range. Within 1.5 eV of the Fermi level it is lowest (0.27) at −0.10 eV.", "The rest of the states lies in shells that aren't named, such as most elements' outer s, or in no orbital, as between the atoms. At the Fermi level it is so large that the named shells are a poor description. Most metals' empty p shells aren't projected on, so their neighbours' counts and shares take in part of that weight."]}, "run_times": {"this_property": ["Our DFT code, r²SCAN single point with density of states (7 atoms, 8×8×8 k-mesh, 2,940-point k-mesh for the density of states): 28 s on 16 vCPUs (Intel Xeon)."]}}